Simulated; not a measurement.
{"material": "Ir(001) on LaOBr(001) (matlockite structure)", "family": "metal films on oxides and halides", "design": {"metal": "Ir(001)", "substrate": "LaOBr(001)"}, "interface": "Ir(001) on LaOBr(001) (matlockite structure)", "metal_structure": "fcc", "model": "A clean film on a clean face, at 0 K. It is strained to a common cell with at least six of its atoms to a layer, and never to a smaller one or a multiple of that, even where the two lattices match, so it usually meets the face at many different sites. The work of adhesion is the work to part them, or twice the metal's surface energy if that is less. The contact angle follows from it by the Young–Dupré equation.", "method": "r²SCAN+rVV10 with PAW at 450 eV, in the DFT code. The learned potential PET-MAD searched for the face's reconstruction and the film's placing, and DFT relaxed the lowest that it found, with the ceramic's lower half held and the film's outer layers rigid. There is no dipole correction. Each material's crystal and surface energy, and an insulator's band edges, were calculated once beforehand, and aren't among this design's timed runs.", "check_against_measurements": {"summary": "The work of adhesion was compared with published wetting, mostly read at second hand (Harding 1970, Ogino 1973, Li 1992, Gladkikh 2015, and others). Nearly all is of liquid drops, whose works were divided by 0.78, the median ratio of the liquids' measured tensions to the calculated surface energies. On 46 pairs, changes were 0.73 J/m² off, against 0.84 for predicting none, but changes of substrate alone were no better than predicting none, and Fe, Co and Ni on silica came out about 1 J/m² too low. So the least change is supported only for a change of metal. A single contact angle, fitted to all pairs, does better, at 0.60. Pairs that reacted in the laboratory were left out, though some are allowed here, such as Ti on MgO. The angle was not scored, and the height and the barrier are unchecked. Three pairs that were found later, on Y₂O₃ and BaTiO₃, were missed by 0.4 to 0.6 J/m², and leave those figures nearly as they are. Only 16 of the listed crystals were compared, so the rest are unchecked, as are films of Sb, Bi and compounds.", "properties": {"work of adhesion": {"bar": "missed, with an error in a change of 0.73 J/m² where at most 0.45 was allowed, and 73% of signs right where 80% were needed", "least_change_taken_as_resolved": "0.8 J/m²"}}, "failed": {"a work of adhesion's change between two substrates": "an error in a change of 0.68 J/m², against a bar of 0.45 and 0.60 for predicting no change"}}, "work_of_adhesion_J_per_m2": 0.72, "work_to_part_J_per_m2": 0.72, "work_to_part_before_sides_relax_J_per_m2": 0.82, "work_to_part_by_PET_MAD_J_per_m2": 0.18, "given_back_as_sides_relax_J_per_m2": {"film": 0.03, "ceramic": 0.08}, "contact_angle_degrees": 143, "metal_surface_energy_J_per_m2": 3.55, "ceramic_surface_energy_mean_of_both_faces_J_per_m2": 0.23, "first_layer_above_highest_ceramic_atom_angstrom": 2.45, "first_layer_to_nearest_ceramic_atom": {"Ir–Br": {"least_angstrom": 2.56, "mean_angstrom": 3.05, "film_atoms": 9, "film_atoms_near_the_least": 4, "near_means_within_angstrom": 0.35}, "Ir–La": {"least_angstrom": 3.81, "mean_angstrom": 4.21, "film_atoms": 9, "film_atoms_near_the_least": 4, "near_means_within_angstrom": 0.35}, "Ir–O": {"least_angstrom": 5.1, "mean_angstrom": 5.23, "film_atoms": 9, "film_atoms_near_the_least": 9, "near_means_within_angstrom": 0.35}}, "in_the_top_angstrom_of_a_cell_of_the_bare_face": "1 Br", "area_angstrom2": 68.7, "film_principal_strains": [0.0188, 0.0188], "angle_as_laid_between_film_shortest_in_plane_bond_and_face_shortest_repeat_degrees": 0.0, "k_mesh": [3, 3, 1], "electron_barrier_with_HSE06_edges_eV": 1.88, "ceramic_HSE06_gap_on_its_mesh_eV": 5.18, "barrier_range_over_the_middle_atoms_eV": 0.17, "barrier_definition": "The bulk's HSE06 conduction edge, lined up on the electrostatic potential at the slab's middle atoms, less the slab's r²SCAN+rVV10 Fermi level. The range is the span of those atoms' line-ups. That span is between single sites of a thin, relaxed slab, and isn't the mean's error. In 173 test designs the innermost atoms alone moved the mean by at most about 0.25 eV.", "bulk_HSE06_and_r2SCAN_edges_seconds_on_16_CPUs": 27, "crystals": ["LaOBr is indexed in P4/nmm, with a = 4.143 Å, c = 7.410 Å, as DFT relaxed it. It started from the Crystallography Open Database's entry 1530049, which PET-MAD relaxed first."], "structure_relaxed_by_PET_MAD": {"cell_angstrom": [[8.287, 0.0, 0.0], [0.0, 8.287, 0.0], [0.0, 0.0, 32.09]], "elements": ["Br", "Br", "Br", "Br", "La", "La", "La", "La", "O", "O", "O", "O", "O", "O", "O", "O", "La", "La", "La", "La", "Br", "Br", "Br", "Br", "Br", "Br", "Br", "Br", "La", "La", "La", "La", "O", "O", "O", "O", "O", "O", "O", "O", "La", "La", "La", "La", "Br", "Br", "Br", "Br", "Ir", "Ir", "Ir", "Ir", "Ir", "Ir", "Ir", "Ir", "Ir", "Ir", "Ir", "Ir", "Ir", "Ir", "Ir", "Ir", "Ir", "Ir", "Ir", "Ir", "Ir", "Ir", "Ir", "Ir", "Ir", "Ir", "Ir", "Ir", "Ir", "Ir", "Ir", "Ir", "Ir", "Ir", "Ir", "Ir"], "positions_angstrom": [[2.07, 8.285, 5.5], [2.07, 4.141, 5.5], [6.214, 8.285, 5.5], [6.214, 4.141, 5.5], [8.285, 2.07, 7.087], [8.285, 6.213, 7.087], [4.141, 2.07, 7.087], [4.141, 6.213, 7.087], [8.285, 8.285, 8.278], [8.285, 4.142, 8.278], [4.141, 8.285, 8.278], [4.141, 4.142, 8.278], [2.07, 2.07, 8.278], [2.07, 6.214, 8.278], [6.213, 2.07, 8.278], [6.213, 6.214, 8.278], [2.07, 8.285, 9.472], [2.07, 4.142, 9.472], [6.213, 8.285, 9.472], [6.213, 4.142, 9.472], [0.0, 2.072, 10.97], [0.0, 6.215, 10.97], [4.143, 2.072, 10.97], [4.143, 6.215, 10.97], [2.061, 0.006, 13.092], [2.06, 4.148, 13.084], [6.205, 0.006, 13.084], [6.205, 4.148, 13.085], [8.282, 2.067, 14.556], [8.282, 6.237, 14.556], [4.116, 2.068, 14.557], [4.117, 6.236, 14.556], [8.287, 8.297, 15.833], [8.289, 4.153, 15.747], [4.117, 8.297, 15.835], [4.113, 4.153, 15.746], [2.057, 2.065, 15.83], [2.057, 6.238, 15.83], [6.201, 2.063, 15.749], [6.2, 6.241, 15.748], [2.057, 8.296, 17.038], [2.052, 4.152, 16.968], [6.203, 8.299, 16.975], [6.199, 4.153, 16.899], [8.177, 2.176, 18.465], [8.18, 6.144, 18.458], [4.194, 2.172, 18.451], [4.195, 6.147, 18.448], [10.225, 5.566, 20.982], [10.226, 2.834, 20.984], [10.224, 8.341, 20.977], [7.459, 5.585, 20.916], [7.458, 2.813, 20.915], [7.431, 8.34, 20.988], [12.972, 5.585, 20.918], [12.974, 2.811, 20.918], [12.994, 8.341, 20.988], [11.596, 6.964, 22.795], [11.611, 4.202, 22.778], [11.597, 1.44, 22.795], [8.835, 6.965, 22.79], [8.821, 4.202, 22.782], [8.835, 1.439, 22.788], [6.072, 6.948, 22.781], [6.079, 4.199, 22.701], [6.072, 1.454, 22.784], [10.214, 5.583, 24.673], [10.214, 2.821, 24.673], [10.214, 8.346, 24.673], [7.452, 5.583, 24.673], [7.452, 2.821, 24.673], [7.452, 8.346, 24.673], [12.976, 5.583, 24.673], [12.976, 2.821, 24.673], [12.976, 8.346, 24.673], [11.595, 6.964, 26.59], [11.595, 4.202, 26.59], [11.595, 1.44, 26.59], [8.833, 6.964, 26.59], [8.833, 4.202, 26.59], [8.833, 1.44, 26.59], [6.071, 6.964, 26.59], [6.071, 4.202, 26.59], [6.071, 1.44, 26.59]]}, "structure_relaxed_by_DFT": {"cell_angstrom": [[8.287, 0.0, 0.0], [0.0, 8.287, 0.0], [0.0, 0.0, 32.09]], "elements": ["Br", "Br", "Br", "Br", "La", "La", "La", "La", "O", "O", "O", "O", "O", "O", "O", "O", "La", "La", "La", "La", "Br", "Br", "Br", "Br", "Br", "Br", "Br", "Br", "La", "La", "La", "La", "O", "O", "O", "O", "O", "O", "O", "O", "La", "La", "La", "La", "Br", "Br", "Br", "Br", "Ir", "Ir", "Ir", "Ir", "Ir", "Ir", "Ir", "Ir", "Ir", "Ir", "Ir", "Ir", "Ir", "Ir", "Ir", "Ir", "Ir", "Ir", "Ir", "Ir", "Ir", "Ir", "Ir", "Ir", "Ir", "Ir", "Ir", "Ir", "Ir", "Ir", "Ir", "Ir", "Ir", "Ir", "Ir", "Ir"], "positions_angstrom": [[2.07, 8.285, 5.5], [2.07, 4.141, 5.5], [6.214, 8.285, 5.5], [6.214, 4.141, 5.5], [8.285, 2.07, 7.087], [8.285, 6.213, 7.087], [4.141, 2.07, 7.087], [4.141, 6.213, 7.087], [8.285, 8.285, 8.278], [8.285, 4.142, 8.278], [4.141, 8.285, 8.278], [4.141, 4.142, 8.278], [2.07, 2.07, 8.278], [2.07, 6.214, 8.278], [6.213, 2.07, 8.278], [6.213, 6.214, 8.278], [2.07, 8.285, 9.472], [2.07, 4.142, 9.472], [6.213, 8.285, 9.472], [6.213, 4.142, 9.472], [0.0, 2.072, 10.97], [0.0, 6.215, 10.97], [4.143, 2.072, 10.97], [4.143, 6.215, 10.97], [2.056, 0.007, 13.089], [2.057, 4.149, 13.08], [6.2, 0.006, 13.08], [6.2, 4.15, 13.078], [8.276, 2.069, 14.574], [8.278, 6.238, 14.576], [4.108, 2.068, 14.576], [4.106, 6.239, 14.578], [8.279, 8.299, 15.843], [8.282, 4.154, 15.733], [4.103, 8.299, 15.841], [4.1, 4.154, 15.734], [2.045, 2.066, 15.842], [2.046, 6.242, 15.841], [6.192, 2.062, 15.733], [6.192, 6.245, 15.734], [2.045, 8.302, 17.073], [2.045, 4.154, 16.985], [6.192, 8.298, 16.985], [6.19, 4.154, 16.903], [8.146, 2.199, 18.415], [8.156, 6.118, 18.408], [4.218, 2.182, 18.396], [4.21, 6.132, 18.388], [10.246, 5.556, 20.9], [10.247, 2.824, 20.893], [10.243, 8.33, 20.882], [7.46, 5.568, 20.828], [7.461, 2.817, 20.826], [7.451, 8.33, 20.9], [13.0, 5.566, 20.833], [12.999, 2.819, 20.831], [13.011, 8.329, 20.903], [11.617, 6.952, 22.675], [11.619, 4.19, 22.68], [11.618, 1.429, 22.67], [8.853, 6.951, 22.665], [8.852, 4.19, 22.676], [8.852, 1.43, 22.66], [6.093, 6.95, 22.682], [6.099, 4.188, 22.623], [6.092, 1.432, 22.679], [10.234, 5.572, 24.572], [10.234, 2.81, 24.572], [10.234, 8.334, 24.572], [7.472, 5.572, 24.572], [7.472, 2.81, 24.572], [7.472, 8.334, 24.572], [12.997, 5.572, 24.572], [12.997, 2.81, 24.572], [12.997, 8.334, 24.572], [11.616, 6.953, 26.489], [11.616, 4.191, 26.489], [11.616, 1.428, 26.489], [8.853, 6.953, 26.489], [8.853, 4.191, 26.489], [8.853, 1.428, 26.489], [6.091, 6.953, 26.489], [6.091, 4.191, 26.489], [6.091, 1.428, 26.489]]}, "notes_on_the_results": {"warnings": ["The ceramic itself would cleave for less than the work of adhesion, at 0.47 J/m²."]}, "run_times": ["search of a film's placings with PET-MAD (84 atoms): 62 s on 16 vCPUs (AMD EPYC).", "r²SCAN+rVV10 relaxation of a slab, 5 runs (36 to 84 atoms): 23 to 196 s each on 16 vCPUs (AMD EPYC, Intel Xeon).", "r²SCAN+rVV10 levels of a slab (84 atoms): 62 s on 16 vCPUs (AMD EPYC)."]}